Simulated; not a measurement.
{"formula": "Cu3TaS4", "space_group": "P-43m", "property": "point defect", "of": {"defect": "interstitial Cu"}, "method": {"name": "HSE06 supercell at one k-point, with the atoms held where r²SCAN left them after a search in PBEsol, and corrected for its size", "program": "VASP 6.6.1, with our DFT code for the band gap and the permittivities, and pydefect 0.10.1 for the correction"}, "notes": ["Charges from +3 to −1 were calculated, in a supercell of 48 atoms whose images lie 9.5 Å apart. There, at one mean-value k-point, away from Γ, VASP relaxed nine defect structures with PBEsol, and then, with r²SCAN, the best at each charge that the defect held. A relaxation stops, often at its first step in the second functional, once it is predicted to gain under 4 meV more in the first or 8 meV in the second, and that gain is counted. One that runs out of steps may have up to 50 meV left. The size correction (after Kumagai and Oba) uses a static permittivity of 6.1.", "Where Cu has a partly filled d or f shell, its levels are less sure, since its structures and spins come from semilocal functionals, and a hybrid too can misplace such a shell.", "Each charge's spin was chosen at a k-point that splits degenerate levels, and in PBEsol unless another came close there, so a higher one may be the true one. Only its likeliest places were calculated, so a lower one may have been missed. Only the nearest neighbours are listed, so longer bonds may be left out.", "The remaining notes are on the crystal's structure and ground state.", "r²SCAN puts Cu's and Ag's filled d levels too high, so such a compound's gap is typically 0.6 to 1.1 eV too narrow, and can close."], "caution": "Some of these results are doubtful; see the notes after them.", "structure": {"cell": {"a": 5.493}, "sites": [["Cu", "3c", 0, 0.5, 0.5], ["Ta", "1b", 0.5, 0.5, 0.5], ["S", "4e", 0.2576, 0.2576, 0.2576]], "relaxed_in": "r²SCAN", "starting_structure": "a calculated one from the Materials Project"}, "values": {"host_band_gap_eV": 2.92, "stable_charges": [1, 0, -1], "transition_levels": [{"charges": "+1/0", "above_valence_band_eV": 2.21, "below_conduction_band_eV": 0.71}, {"charges": "0/-1", "above_valence_band_eV": 2.75, "below_conduction_band_eV": 0.17}]}, "ground_state": {"method": "r²SCAN", "program": "our DFT code", "energy_above_hull_meV_per_atom": 0, "magnetic_order": "none"}, "notes_on_the_results": {"notes": ["VASP then ran HSE06 on three of the defect's structures and on the perfect cell, with the atoms held. Those are the states that were stable in r²SCAN or might become so, with any other spin that lay lowest in PBEsol but that neither of the two could hold, and the hybrid hasn't tested any other charge. The valence-band top is the perfect cell's highest level, moved by r²SCAN's step from its k-point to the true top, and the gap of 2.9 eV is HSE06's by our DFT code. These values leave out spin–orbit coupling, which narrows the ground state's gap by 0.05 eV.", "As the Fermi level rises through the gap, the defect's charge goes from +1 to 0, then −1. (+1/0) lies 2.21 eV above the valence-band top and 0.71 eV below the conduction-band bottom. (0/−1) lies 2.75 eV above the valence-band top and 0.17 eV below the conduction-band bottom.", "Counting from the valence-band top, the study from r²SCAN's energies, in the same gap, has (+1/0) at 2.13 eV; (0/−1) at 2.64 eV. Not all of that study's levels are settled.", "At a charge of +1, it has 3 S at 2.37 Å and 3 Cu at 2.71 Å. At a charge of 0, with one unpaired electron and 53% of the atoms' spin on four Ta and one Cu, it has 3 S at 2.40 Å and 3 Cu at 2.67 Å. At a charge of −1, it has 3 S at 2.41 to 2.48 Å and 3 Cu at 2.62 Å.", "HSE06 often makes so wide a gap too narrow, by a few tenths of an eV or, in the widest, by over 2 eV, so levels may lie further from one edge or both than is given, and one just inside the true gap may be missed."], "on_the_method": {"known_error": "This sort of defect wasn't checked systematically, but donors' levels deeper than 0.1 eV were 0.3 eV from measured ones on average, and anion vacancies' 0.5 eV."}}, "run_times": {"this_property": ["Our DFT code, r²SCAN single point (8 atoms, 54 k-points): 5 s on 4 vCPUs (AMD EPYC 9R45).", "Our DFT code, HSE06 single point with band energies (8 atoms, 54 k-points, bands at 4 k-points): 18 s on 16 vCPUs (AMD EPYC).", "Our DFT code, r²SCAN single point with band energies (8 atoms, 108 k-points, bands at 4 k-points): 3 s on 4 vCPUs (AMD EPYC).", "Our DFT code, r²SCAN DFPT Γ-point phonons, permittivity and Born charges with their ground state (8 atoms, 5×5×5 k-mesh, further k-points of its own for the field's response): 19 s on 16 vCPUs (AMD EPYC).", "pydefect, finite-size charge corrections, 12 runs: 2 to 4 s each on 4 vCPUs, summing to 27 s.", "Its runs, timed or not, include those on the perfect crystal, and the semilocal search for the defect's structures."]}}